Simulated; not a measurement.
{"series": "Core levels after adsorption of compounds of W on fluorinated monoclinic HfO₂(-111), with 18.3 F per nm²", "what_changes": "the ligands", "about": "These values are gathered from the members' own records, and the series may have further members that aren't given here. A pair of members is compared in the methods that have both. The methods disagree on it if two put it in opposite orders, each by more than any stated margin, and it's otherwise too close to tell if one is within that margin. Signs are counted likewise. A percentage is null where the mean size is within the margin. Agreement between methods doesn't show that they're right.", "quantities": [{"quantity": "W 4f7/2 binding energy from the clean face's vacuum level, in eV", "methods_and_checks": ["Plane-wave PAW DFT in VASP 6.6.1, as the difference of total energies with and without a core hole, corrected on a surface for the hole's periodic images. Each functional takes the same structure, which r²SCAN+rVV10 in our DFT code relaxed, mostly from a learned potential's proposal. Each element's binding energies are tied to one measured line, so the functionals' agreement on their size shows little, and it's their changes between members that test them. The runs have a frozen core, and on our test molecules r²SCAN's 2p shifts of Al, Si, P and S were on average 6 to 7% larger than all-electron PySCF's, by up to 0.6 eV, and some metals' were off by as large a share or more. A small shift whose initial- and final-state parts nearly cancel can be off by a larger one. A member with unlike atoms of an element gives the sort that its note names. Unless the quantity names an element, that atom can be of another element from one member to the next, as the one that binds comes first. Outside metals each face has its own zero, its vacuum level, so a change of binding energy between faces includes that of their potentials, and spectra wouldn't show it as it stands. Members can differ in their site and coverage, and their own records have the known errors."], "members": [{"member": "WF6", "note": "4f7/2 of W in WF6, bonded to 6 F; its own record has a doubt; its sort is unchecked against measurements. Its energy was slow to settle, probably as electrons drifted into a level that the hole pulls down, so every functional's value may include some or all of that transfer. Its values, but for PBEsol's, are from a second start, which stops sooner, with less transfer of electrons, and where a transfer is real the first may be the better.", "HSE06": 46.37, "PBEsol": 44.96}, {"member": "W(CO)6", "note": "4f7/2 of W in W(CO)6, bonded to 6 C; its sort is unchecked against measurements", "r²SCAN": 37.99, "HSE06": 37.74, "PBEsol": 37.9}]}, {"quantity": "shift from the substrate's own line, of a surface atom that the species has changed, in eV", "methods_and_checks": ["Plane-wave PAW DFT in VASP 6.6.1, as the difference of total energies with and without a core hole, corrected on a surface for the hole's periodic images. Each functional takes the same structure, which r²SCAN+rVV10 in our DFT code relaxed, mostly from a learned potential's proposal. Each element's binding energies are tied to one measured line, so the functionals' agreement on their size shows little, and it's their changes between members that test them. The runs have a frozen core, and on our test molecules r²SCAN's 2p shifts of Al, Si, P and S were on average 6 to 7% larger than all-electron PySCF's, by up to 0.6 eV, and some metals' were off by as large a share or more. A small shift whose initial- and final-state parts nearly cancel can be off by a larger one. A member with unlike atoms of an element gives the sort that its note names. Unless the quantity names an element, that atom can be of another element from one member to the next, as the one that binds comes first. Outside metals each face has its own zero, its vacuum level, so a change of binding energy between faces includes that of their potentials, and spectra wouldn't show it as it stands. Members can differ in their site and coverage, and their own records have the known errors."], "members": [{"member": "WF6", "note": "4f7/2 of surface Hf bonded to 3 O and 4 F, and to F of the species; its sort is unchecked against measurements", "r²SCAN": 1.09, "HSE06": 1.13, "PBEsol": 1.04}, {"member": "W(CO)6", "note": "4f7/2 of surface Hf bonded to 3 O and 4 F, and to O of the species; its own record has a doubt; its sort is unchecked against measurements. Its energy was slow to settle, probably as electrons drifted into a level that the hole pulls down, so every functional's value may include some or all of that transfer.", "HSE06": 1.0, "PBEsol": 0.92}]}]}